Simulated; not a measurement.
{"formula": "YMn6Sn6", "space_group": "P6/mmm", "property": "electric field gradients and quadrupole couplings", "method": {"name": "r²SCAN", "program": "dft", "known_error": "In our tests on 74 crystals, none a known magnet or with a U, 83 quadrupole couplings lay typically 10% from the measured ones, but small ones can be far off, and in four salts with nearly degenerate d orbitals Fe's Mössbauer splittings were mostly 1.6 to 3 times too large."}, "notes": ["The gradients are for atoms at rest. Vzz is the tensor's principal value of largest size. A coupling is the size of eQVzz/h, for the isotope's tabulated quadrupole moment Q (Stone, IAEA, INDC(NDS)-0833, 2021). A site's number counts its element's sites in the structure's order.", "Spin–orbit coupling is left out, which can move the gradients at and beside Sn. In our tests it moved some heavy elements' by next to nothing, and Bi's in Bi₂Se₃ by over half.", "The gradients are those of the magnetic state, whose order, uneven filling of the orbitals or slight distortion can give a site a gradient or an asymmetry that the structure's symmetry forbids. Where it makes a site's atoms differ, the largest is given. An NQR line leaves out the hyperfine field of that order, which would split it.", "The remaining notes are on the crystal's structure and ground state.", "r²SCAN can give a metal moments that are too large, or that the real one lacks, and can choose the wrong order.", "r²SCAN's large moments on Mn made several metals' volumes over 5% too large in our tests."], "caution": "Some of these results are doubtful; see the notes after them.", "structure": {"cell": {"a": 5.682, "c": 9.142}, "sites": [["Y", "1a", 0, 0, 0], ["Mn", "6i", 0.5, 0, 0.247], ["Sn", "2c", "1/3", "2/3", 0], ["Sn", "2d", "1/3", "2/3", 0.5], ["Sn", "2e", 0, 0, 0.3358]], "relaxed_in": "r²SCAN", "starting_structure": "a calculated one from the Materials Project"}, "values": {"sites": {"Y": {"Vzz_1e21_V_per_m2": -1.85, "asymmetry": 0.0}, "Mn": {"Vzz_1e21_V_per_m2": -2.57, "asymmetry": 0.08, "Vzz_axis": "at right angles to c", "isotope": "55Mn", "quadrupole_coupling_size_MHz": 20.5, "highest_NQR_line_MHz": 6.15}, "Sn1": {"Vzz_1e21_V_per_m2": -11.1, "asymmetry": 0.0}, "Sn2": {"Vzz_1e21_V_per_m2": -18.0, "asymmetry": 0.0}, "Sn3": {"Vzz_1e21_V_per_m2": -3.09, "asymmetry": 0.0}}}, "ground_state": {"method": "r²SCAN", "program": "dft", "energy_above_hull_meV_per_atom": 4, "magnetic_order": "ferromagnetic", "kind_of_order_is_decided_in_this_method": false}, "notes_on_the_results": {"notes": ["Among the atoms of Mn, Vzz lies along 3 different directions.", "By Löwdin's projections, Mn's d orbitals hold 5.68 electrons, and dxy + dx²−y² − (dxz + dyz)/2 − dz² is −0.04, with z along the axis of Vzz. These counts move charge from anions to cations, so they compare only between sites with like neighbours, and to about 0.03 electron. A positive imbalance makes Vzz more positive, but uneven p orbitals, which aren't counted, often outweigh it.", "At Y, Sn1, Sn2 and Sn3, a coarser mesh of k-points may change the gradient by up to a quarter, or by 0.04 × 10²¹ V/m² where it is small.", "The remaining notes are on the crystal's structure and ground state.", "The magnetic order is undecided, since the lowest states are too close to rank with confidence."]}, "run_times": {"this_property": ["r²SCAN single point with electric field gradients, 2 runs (13 atoms, spin-polarised): 25 s (486 k-points) and 33 s (847 k-points) on 16 vCPUs (AMD EPYC).", "r²SCAN single point (13 atoms, 600 k-points, spin-polarised): 44 s on 16 vCPUs (AMD EPYC).", "Together these used 27 vCPU-minutes."]}}